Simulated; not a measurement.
{"formula": "Y8Pd2Ag", "space_group": "C2/m", "property": "plasma frequency and Fermi velocity", "method": {"name": "r²SCAN", "program": "The DFT code and BoltzTraP2 26.3.1", "known_error": "In our tests on 28 metals, its plasma frequencies missed the measured ones by 13% in the median and were mostly too high, most of all in the magnets Fe and FeSn, at 1.7 and 2.6 times the measured."}, "notes": ["BoltzTraP2 interpolated the bands from 1403 irreducible k-points. The sums over the Fermi surface are at 300 K, without spin–orbit coupling. The plasma frequency is Drude's, unscreened. All electrons are taken to have one mean free path λ, which isn't calculated. Correlations that make electrons heavier are left out.", "These are the figures of the magnetic order that is given, and can change much with that order."], "caution": "The crystal's structure or ground state is in some doubt; see the notes after the results.", "structure": {"cell": {"a": 17.866, "b": 5.147, "c": 6.836, "beta": 106.87}, "sites": [["Y", "4i", 0.0926, 0, 0.464], ["Y", "4i", 0.1729, 0, 0.9856], ["Y", "4i", 0.299, 0, 0.6691], ["Y", "4i", 0.4652, 0, 0.2169], ["Pd", "4i", 0.3183, 0, 0.2758], ["Ag", "2a", 0, 0, 0]], "relaxed_in": "r²SCAN", "starting_structure": "a calculated one from the Alexandria database"}, "values": {"plasma_frequency_eV": 2.23, "rms_fermi_velocity_1e5_m_per_s": 2.31, "resistivity_times_mean_free_path_1e-16_ohm_m2": 24.1, "lowest_plasma_frequency_eV": 1.83, "highest_plasma_frequency_eV": 2.64, "resistivity_times_mean_free_path_along_best_axis_1e-16_ohm_m2": 17.5, "resistivity_times_mean_free_path_along_worst_axis_1e-16_ohm_m2": 33.0, "spin_polarisation_of_current_percent": 5}, "ground_state": {"method": "r²SCAN", "program": "dft", "energy_above_hull_meV_per_atom": 52, "magnetic_order": "ferromagnetic"}, "notes_on_the_results": {"notes": ["The plasma frequency is 2.64 eV along b, 2.13 at 21° from c and 1.83 at 15° from [101], with a root mean square of 2.23.", "The resistivity times λ is 17.5 × 10⁻¹⁶ Ω m² along b, 27.0 at 18° from c and 33.0 at 18° from the normal to the bc plane, with a harmonic mean of 24.1.", "The mean plasma frequency is 1.61 eV for the majority spin and 1.54 eV for the minority spin, which add in squares. In these sums the two spins have 0.45 and 0.53 states per eV and atom, with root-mean-square velocities of 2.46 and 2.17 × 10⁵ m/s. With one relaxation time, the current's spin polarisation is 5%, in favour of the majority spin.", "The remaining notes are on the crystal's structure and ground state.", "DFT often gives a metal weak moments that the real one lacks, so this one's may not be real."]}, "run_times": {"this_property": ["r²SCAN single point with band energies, 9 runs (11 atoms, 320 k-points, spin-polarised): from 50 s (bands at 69 k-points) to 94 s (bands at 320 k-points) on 16 vCPUs (AMD EPYC), summing to 11 min.", "BoltzTraP2, band interpolation and Boltzmann transport, 4 runs (11 atoms, 17 bands): from 5 s (69 irreducible k-points) to 10 s (1,403 irreducible k-points) on 4 vCPUs (AMD EPYC), summing to 27 s.", "Together these used 3.0 vCPU-hours."]}}